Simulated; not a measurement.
{"material": "amorphous SiO₂/largely crystalline HfO₂ with an oxide layer of 75% La and 25% B", "family": "dipole layers between amorphous silica and largely crystalline hafnia", "design": {"dopant": "B", "codopant": "La", "share": 75}, "added_cations_1e14_per_cm2": {"B": 1.81, "La": 5.44}, "method": "Learned potentials made this structure. NEP89 quenched the two films, and PET-MAD relaxed them, and then, with every mass set to 25 u, melted the middle of the stack at 5000 K, held it at 3200 K for 4.5 ps, cooled it to 1400 K in 9 ps and then to 100 K, and relaxed it. r²SCAN at 500 eV (PAW, Γ point, dipole correction) then relaxed it for up to 12 steps, towards 0.12 eV/Å. Atoms tagged 0 stayed where the potentials put them, and those tagged 2 moved as one body. The undoped stacks' and crystalline oxides' values were calculated beforehand in the DFT code, with the same PAW files. A threshold shift is the vacuum step of a blank, which is the same stack with a layer of HfO₂, less this stack's.", "check_against_measurements": "This method missed its check: for six elements, differences between mean shifts were 0.32 V off, where 0.25 was allowed and predicting no change gives 0.44. That supports a large change's direction, and not its size. The other quantities are unchecked.", "limits": "There is no silicon channel, gate metal or fixed charge, and the layer was put at the interface by hand. The potentials have no explicit long-range electrostatics. PET-MAD's energies favour large dipoles more than r²SCAN's do, so it probably exaggerates differences between layers. The slab's free faces can set its gap. The melt's height is fixed by an assumed volume for each oxide, which the added thickness mostly repeats.", "note": "This is one small glass. Its step scatters from glass to glass by 0.6 to 1.2 V, depending on the layer, so only the mean of many is a prediction. A state's shares are as the DFT code divides it among the atoms, and another division would give other shares.", "zero_of_the_shifts": "The blank only adds HfO₂ to HfO₂, which should shift nothing, yet its vacuum step lies 0.26 ± 0.05 V from that of the stack with no layer, for an unknown cause. So the zero of these shifts is unsure by about that much, and those from the blank were mostly more negative than the measured ones.", "threshold_shift_of_all_cells_V": {"mean": -0.609, "standard_error": 0.068, "cells": 127, "mean_from_the_stack_with_no_layer": -0.345}, "r2SCAN": {"vacuum_step_hafnia_less_silica_eV": -0.824, "slab_gap_eV": 3.87, "highest_filled_state_shares": {"O": 0.95, "Si": 0.0, "Hf": 0.05, "B": 0.0, "La": 0.0}, "lowest_empty_state_shares": {"O": 0.34, "Si": 0.01, "Hf": 0.3, "B": 0.0, "La": 0.35}, "threshold_shift_V": -0.721, "largest_force_left_eV_per_angstrom": 0.112, "dopants": {"B": {"effective_coordination_number": 3.43, "oxygen_bond_angstrom": 1.412, "share_of_its_oxygens_on_Si": 0.5, "share_of_its_oxygens_on_Hf": 0.33}, "La": {"effective_coordination_number": 5.51, "oxygen_bond_angstrom": 2.442, "share_of_its_oxygens_on_Si": 0.62, "share_of_its_oxygens_on_Hf": 0.55}}, "Si_O_Si_bridges": 38, "oxygens_on_one_Si": 21, "O_O_bonds": 0}, "structure_from_the_learned_potentials": {"cell_angstrom": [10.5, 10.5, 29.0], "elements": "O Si Si Si O O O Si O O O O O O O Si O O Si Si O O Si O O Si O O Si O Si O Si O Si O O O Si O O O O O Si Si O O O Si O O O O Si O O Si O O O O O Si O Si O Si Si Si O O O O O Hf O Hf O O Hf Hf Hf Hf Hf O O O Hf O O O O Hf O Hf O O O O O O O O O O O O O Hf O Hf Hf O Hf Hf O O O O Hf Hf O O O Hf O O Hf O Hf Hf Hf O O O Hf O O O O Hf O O O O O B La O O La O O O O O La La O B La O La", "tags": "11101010011010101100010010001110100001111110111101101010100001010011101011112111111121212122222122121222122212212221111121112221112222112212212111111111111111111111", "positions_angstrom": [[0.246, 7.753, 13.324], [5.926, 8.502, 10.022], [3.7, 4.082, 12.0], [6.634, 8.382, 7.323], [3.759, 0.432, 14.021], [3.826, 2.789, 8.638], [6.46, 9.519, 11.145], [9.465, 2.589, 8.091], [0.504, 2.255, 7.627], [3.182, 7.49, 18.046], [1.764, 8.103, 9.852], [0.215, 10.23, 7.584], [8.544, 9.588, 18.322], [9.564, 5.928, 5.903], [4.331, 8.636, 9.816], [0.152, 10.073, 5.949], [9.488, 1.2, 13.368], [7.263, 4.67, 11.287], [8.408, 1.641, 5.654], [4.251, 2.934, 7.098], [5.741, 6.997, 7.325], [2.85, 9.808, 11.662], [5.97, 5.375, 7.246], [7.142, 5.053, 6.182], [6.292, 6.924, 10.308], [5.689, 0.572, 5.916], [8.088, 7.968, 6.78], [10.138, 7.206, 8.214], [7.621, 5.336, 12.787], [10.406, 3.85, 11.879], [6.126, 5.301, 10.241], [8.391, 1.663, 7.289], [2.718, 2.536, 9.804], [6.766, 9.087, 8.765], [2.854, 0.858, 5.962], [1.548, 0.157, 5.29], [4.211, 0.313, 5.246], [1.739, 1.214, 9.714], [0.303, 7.383, 9.701], [2.216, 4.848, 12.025], [4.726, 4.834, 10.933], [1.272, 0.708, 13.2], [1.678, 3.781, 9.714], [4.683, 4.481, 6.799], [9.458, 7.851, 12.316], [3.066, 8.403, 10.831], [10.381, 7.873, 17.966], [9.246, 2.284, 9.65], [3.076, 2.492, 6.037], [10.478, 1.855, 16.406], [0.403, 5.91, 10.333], [6.43, 4.784, 8.682], [8.881, 6.347, 12.515], [9.149, 4.119, 7.694], [6.388, 8.175, 16.351], [2.651, 0.53, 7.572], [3.451, 7.319, 11.937], [9.586, 7.378, 6.68], [9.504, 0.503, 5.255], [8.792, 3.213, 5.255], [6.974, 1.133, 5.065], [3.432, 2.624, 11.277], [6.045, 9.573, 6.41], [2.571, 10.251, 13.175], [5.433, 1.809, 6.953], [8.686, 4.574, 6.2], [9.21, 0.807, 16.496], [6.89, 9.557, 12.683], [0.996, 4.56, 10.937], [1.196, 0.878, 8.206], [6.777, 0.584, 13.263], [10.424, 8.464, 5.783], [10.205, 2.508, 17.917], [8.209, 2.612, 20.183], [6.92, 5.374, 18.485], [6.611, 3.839, 19.763], [10.176, 1.292, 22.12], [3.082, 3.901, 19.679], [4.717, 5.121, 19.842], [4.962, 2.584, 20.124], [5.583, 0.084, 14.865], [1.205, 1.388, 18.86], [10.216, 8.929, 19.706], [6.791, 8.92, 19.718], [6.676, 5.071, 23.508], [2.173, 8.951, 14.159], [4.928, 9.023, 23.872], [1.865, 4.992, 18.523], [4.928, 7.655, 22.402], [4.824, 8.888, 15.872], [3.172, 3.82, 21.922], [6.676, 6.538, 22.114], [10.18, 3.82, 21.925], [10.176, 5.069, 23.511], [3.174, 1.291, 22.117], [9.254, 9.049, 16.475], [4.923, 3.774, 23.873], [1.429, 9.019, 23.874], [5.002, 7.902, 20.23], [10.175, 6.539, 22.118], [5.709, 6.617, 16.123], [1.428, 3.773, 23.885], [1.425, 0.962, 23.935], [8.426, 0.966, 23.934], [6.64, 0.368, 19.322], [8.422, 6.217, 23.932], [6.683, 3.818, 21.925], [4.927, 0.964, 23.927], [4.129, 10.135, 18.687], [4.927, 2.405, 22.401], [6.684, 9.068, 21.919], [3.135, 8.678, 19.766], [1.425, 7.654, 22.399], [1.425, 6.216, 23.932], [8.427, 7.656, 22.4], [4.963, 6.25, 18.177], [10.028, 0.515, 19.653], [6.396, 6.018, 13.496], [4.451, 4.59, 17.183], [1.599, 2.602, 20.33], [10.176, 10.316, 23.505], [5.038, 1.379, 18.387], [7.117, 9.674, 15.97], [0.652, 8.061, 15.742], [3.178, 6.54, 22.118], [6.678, 10.32, 23.504], [10.178, 9.069, 21.918], [8.457, 7.976, 20.296], [8.409, 1.277, 18.615], [8.001, 7.506, 16.119], [1.425, 2.407, 22.408], [8.428, 2.409, 22.406], [3.175, 10.316, 23.504], [8.431, 3.774, 23.883], [9.928, 5.41, 16.352], [6.18, 8.076, 17.996], [3.175, 5.068, 23.509], [6.68, 1.29, 22.114], [4.862, 1.321, 16.344], [4.928, 6.216, 23.935], [8.43, 9.023, 23.875], [1.026, 6.242, 17.173], [3.175, 9.068, 21.917], [3.12, 2.342, 18.283], [0.407, 2.916, 15.295], [8.286, 4.203, 13.749], [9.807, 8.158, 10.761], [0.748, 8.599, 14.407], [7.615, 5.12, 16.26], [1.641, 9.901, 18.932], [4.112, 4.106, 13.555], [3.231, 3.36, 15.851], [8.385, 8.939, 12.814], [1.381, 7.802, 20.313], [10.376, 9.816, 14.549], [5.787, 8.81, 13.59], [6.791, 2.606, 18.046], [8.566, 2.378, 11.753], [2.74, 9.52, 16.609], [1.362, 0.995, 16.721], [0.007, 0.441, 13.684], [0.211, 4.914, 14.074], [2.08, 5.563, 15.546], [4.325, 6.831, 13.948]]}, "structure_after_r2SCAN": {"cell_angstrom": [10.5, 10.5, 29.0], "elements": "O Si Si Si O O O Si O O O O O O O Si O O Si Si O O Si O O Si O O Si O Si O Si O Si O O O Si O O O O O Si Si O O O Si O O O O Si O O Si O O O O O Si O Si O Si Si Si O O O O O Hf O Hf O O Hf Hf Hf Hf Hf O O O Hf O O O O Hf O Hf O O O O O O O O O O O O O Hf O Hf Hf O Hf Hf O O O O Hf Hf O O O Hf O O Hf O Hf Hf Hf O O O Hf O O O O Hf O O O O O B La O O La O O O O O La La O B La O La", "tags": "11101010011010101100010010001110100001111110111101101010100001010011101011112111111121212122222122121222122212212221111121112221112222112212212111111111111111111111", "positions_angstrom": [[0.187, 7.982, 13.189], [5.852, 8.517, 9.962], [3.671, 4.175, 11.942], [6.634, 8.382, 7.323], [3.722, 0.693, 13.826], [3.826, 2.789, 8.638], [6.247, 9.535, 11.121], [9.465, 2.589, 8.091], [0.504, 2.255, 7.627], [3.197, 7.976, 17.798], [1.732, 8.312, 9.727], [0.215, 10.23, 7.584], [8.565, 10.076, 18.086], [9.564, 5.928, 5.903], [4.289, 8.633, 9.607], [0.152, 10.073, 5.949], [9.525, 1.505, 13.314], [7.218, 4.777, 11.267], [8.408, 1.641, 5.654], [4.251, 2.934, 7.098], [5.741, 6.997, 7.325], [2.992, 9.974, 11.461], [5.97, 5.375, 7.246], [7.142, 5.053, 6.182], [6.244, 6.962, 10.272], [5.689, 0.572, 5.916], [8.088, 7.968, 6.78], [10.138, 7.206, 8.214], [7.563, 5.55, 12.711], [10.315, 4.048, 11.757], [6.084, 5.351, 10.203], [8.391, 1.663, 7.289], [2.692, 2.581, 9.789], [6.766, 9.087, 8.765], [2.854, 0.858, 5.962], [1.548, 0.157, 5.29], [4.211, 0.313, 5.246], [1.726, 1.254, 9.704], [0.318, 7.519, 9.649], [2.187, 4.913, 11.974], [4.67, 4.884, 10.833], [1.252, 0.87, 12.843], [1.664, 3.84, 9.662], [4.683, 4.481, 6.799], [9.403, 8.09, 12.179], [3.059, 8.531, 10.676], [10.368, 8.32, 17.742], [9.25, 2.279, 9.64], [3.076, 2.492, 6.037], [10.524, 2.296, 16.134], [0.518, 6.091, 10.338], [6.43, 4.784, 8.682], [8.765, 6.612, 12.373], [9.149, 4.119, 7.694], [6.4, 8.661, 16.093], [2.651, 0.53, 7.572], [3.39, 7.444, 11.795], [9.586, 7.378, 6.68], [9.504, 0.503, 5.255], [8.792, 3.213, 5.255], [6.974, 1.133, 5.065], [3.4, 2.695, 11.263], [6.045, 9.573, 6.41], [2.595, 10.471, 12.929], [5.433, 1.809, 6.953], [8.686, 4.574, 6.2], [9.289, 1.227, 16.239], [6.844, 9.756, 12.579], [0.986, 4.662, 10.859], [1.196, 0.878, 8.206], [6.736, 0.838, 12.99], [10.424, 8.464, 5.783], [10.242, 2.992, 17.623], [8.248, 3.11, 19.91], [6.951, 5.886, 18.254], [6.655, 4.338, 19.497], [10.213, 1.814, 21.845], [3.128, 4.378, 19.433], [4.74, 5.613, 19.584], [5.006, 3.081, 19.847], [5.569, 0.521, 14.684], [1.228, 1.881, 18.606], [10.244, 9.433, 19.455], [6.832, 9.423, 19.445], [6.713, 5.593, 23.233], [2.184, 9.174, 13.904], [4.964, 9.545, 23.598], [1.918, 5.425, 18.236], [4.964, 8.177, 22.127], [4.825, 9.425, 15.772], [3.208, 4.343, 21.647], [6.712, 7.061, 21.839], [10.216, 4.342, 21.65], [10.212, 5.592, 23.236], [3.21, 1.814, 21.842], [9.26, 9.468, 16.26], [4.96, 4.296, 23.598], [1.465, 9.542, 23.599], [5.034, 8.402, 19.96], [10.212, 7.062, 21.843], [5.697, 7.123, 15.894], [1.465, 4.295, 23.61], [1.462, 1.485, 23.66], [8.462, 1.488, 23.659], [6.675, 0.874, 19.043], [8.459, 6.74, 23.657], [6.72, 4.341, 21.65], [4.964, 1.486, 23.652], [4.157, 10.642, 18.435], [4.963, 2.927, 22.126], [6.72, 9.59, 21.644], [3.172, 9.179, 19.501], [1.462, 8.177, 22.124], [1.461, 6.738, 23.657], [8.463, 8.179, 22.125], [4.982, 6.758, 17.939], [10.054, 1.018, 19.387], [6.318, 6.207, 13.4], [4.529, 5.084, 16.907], [1.625, 3.097, 20.063], [10.213, 10.839, 23.23], [5.076, 1.862, 18.119], [7.141, 10.175, 15.776], [0.71, 8.394, 15.562], [3.214, 7.062, 21.843], [6.715, 10.842, 23.229], [10.215, 9.591, 21.643], [8.49, 8.474, 20.034], [8.44, 1.775, 18.344], [8.001, 7.973, 15.84], [1.462, 2.93, 22.134], [8.465, 2.931, 22.132], [3.212, 10.838, 23.229], [8.468, 4.296, 23.608], [9.913, 5.82, 16.126], [6.244, 8.538, 17.752], [3.212, 5.591, 23.234], [6.716, 1.813, 21.839], [4.904, 1.842, 16.074], [4.964, 6.739, 23.66], [8.466, 9.545, 23.6], [1.001, 6.665, 16.928], [3.212, 9.59, 21.642], [3.164, 2.812, 18.043], [0.484, 3.332, 15.016], [8.268, 4.491, 13.715], [9.791, 8.33, 10.631], [0.769, 8.863, 14.212], [7.55, 5.521, 16.044], [1.671, 10.398, 18.662], [4.125, 4.269, 13.472], [3.177, 3.776, 15.714], [8.384, 9.247, 12.622], [1.411, 8.318, 20.046], [10.43, 10.093, 14.351], [5.869, 9.041, 13.632], [6.859, 3.124, 17.752], [8.479, 2.546, 11.695], [2.701, 9.952, 16.356], [1.437, 1.495, 16.466], [0.038, 0.695, 13.473], [0.186, 5.303, 13.864], [2.09, 5.996, 15.299], [4.238, 7.062, 13.859]]}, "run_times": ["melt and quench of 2 cells with the learned potential PET-MAD, 64 runs (164 atoms): 2,073 to 5,187 s each on 4 vCPUs (AMD EPYC, Intel Xeon).", "r²SCAN relaxation, 127 runs (164 atoms): 141 to 1,256 s each on 16 vCPUs (AMD EPYC, Intel Xeon).", "HSE06 single point, 4 runs (164 atoms): 614 to 1,033 s each on 16 vCPUs (Intel Xeon)."]}